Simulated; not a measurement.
{"formula": "Mg2FeIr5Si2", "space_group": "P4/mbm", "property": "Bader charges", "method": {"name": "r²SCAN, with Bader's analysis of the density", "program": "our DFT code", "known_error": "In our tests on over 100 crystals, our DFT code's and VASP's mean charges of an element differed by 0.01 e in the median, and by about 0.3 e at most, in perchlorates, where our DFT code's match a calculation with all the electrons."}, "notes": ["Sites are numbered by element in the order of the structure's list, and are given only where an element's atoms differ by 0.05 e or more.", "A Bader charge is not an oxidation state: in a salt it's usually smaller, and in an alloy it also counts how the atoms share the space.", "Our own script averages the atoms' charges, and gives any maximum of the density on a bond between two like atoms of a non-metal or metalloid to those atoms.", "Electrons between the atoms, as in an electride, count as an atom's unless the density has a maximum there.", "The values leave out spin–orbit coupling.", "The remaining notes are on the crystal's structure and ground state.", "r²SCAN puts the magnetic metals Cr, Fe and Co too low in energy beside many of their compounds, so one that has been made can seem unstable, most of all where that element is among its competing phases.", "r²SCAN can give a metal moments that are too large, or that the real one lacks, and can choose the wrong order."], "values": {"mean_charges_e": {"Mg": 1.67, "Fe": 0.79, "Ir": -1.42, "Si": 1.48}, "charges_of_unlike_sites_e": {"Ir1": -1.69, "Ir2": -1.35}, "mean_basin_volumes_Å3": {"Mg": 5.4, "Fe": 10.2, "Ir": 22.0, "Si": 7.9}}, "structure": {"cell": {"a": 9.43, "c": 3.296}, "sites": [["Mg", "4g", 0.1713, 0.6713, 0], ["Fe", "2a", 0, 0, 0], ["Ir", "2c", 0, 0.5, 0.5], ["Ir", "8j", 0.0716, 0.2025, 0.5], ["Si", "4g", 0.37, 0.87, 0]], "relaxed_in": "r²SCAN", "starting_structure": "a calculated one from the Alexandria database"}, "ground_state": {"method": "r²SCAN", "program": "our DFT code", "energy_above_hull_meV_per_atom": 64, "magnetic_order": "ferromagnetic"}, "run_times": {"this_property": ["Our DFT code, r²SCAN single point with Bader charges (20 atoms, 324 k-points, spin-polarised): 84 s on 16 vCPUs (Intel Xeon)."]}}